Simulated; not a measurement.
{"material": "amorphous SiO₂/largely crystalline HfO₂ with an oxide layer of 50% Rb and 50% Tb", "family": "dipole layers between amorphous silica and largely crystalline hafnia", "design": {"dopant": "Rb", "codopant": "Tb", "share": 50}, "added_cations_1e14_per_cm2": {"Rb": 3.63, "Tb": 3.63}, "method": "Learned potentials made this structure. NEP89 quenched the two films, and PET-MAD relaxed them, and then, with every mass set to 25 u, melted the middle of the stack at 5000 K, held it at 3200 K for 4.5 ps, cooled it to 1400 K in 9 ps and then to 100 K, and relaxed it. r²SCAN in our DFT code at 500 eV (PAW, Γ point, dipole correction) then relaxed it for up to 12 steps, towards 0.12 eV/Å. Atoms tagged 0 stayed where the potentials put them, and those tagged 2 moved as one body. The undoped stacks' and crystalline oxides' values were calculated beforehand in our DFT code, with the same PAW files. A threshold shift is the vacuum step of a blank, which is the same stack with a layer of HfO₂, less this stack's. The learned potential is poor for open 4f shells, so it melted Y in place of Tb, and only the DFT relaxation tells the two apart. There Tb is trivalent, with its 4f electrons held in the core, so their levels are left out of the gap.", "check_against_measurements": "This method missed its check: for six elements, differences between mean shifts were 0.32 V off, where 0.25 was allowed and predicting no change gives 0.44. That supports a large change's direction, and not its size. The other quantities are unchecked. No measured shift was compared for Rb. No measured shift was compared for Tb.", "limits": "There is no silicon channel, gate metal or fixed charge, and the layer was put at the interface by hand. The potentials have no explicit long-range electrostatics. PET-MAD's energies favour large dipoles more than r²SCAN's do, so it probably exaggerates differences between layers. The slab's free faces can set its gap. The melt's height is fixed by an assumed volume for each oxide, which the added thickness mostly repeats.", "note": "This is one small glass. Its step scatters from glass to glass by 0.6 to 1.2 V, depending on the layer, so only the mean of many is a prediction. A state's shares are as our DFT code divides it among the atoms, and another division would give other shares.", "caution": "Some of these results are doubtful; see the notes after them.", "zero_of_the_shifts": "The blank only adds HfO₂ to HfO₂, which should shift nothing, yet its vacuum step lies 0.26 ± 0.05 V from that of the stack with no layer, for an unknown cause. So the zero of these shifts is unsure by about that much, and those from the blank were mostly more negative than the measured ones.", "threshold_shift_of_all_cells_V": {"mean": -1.155, "standard_error": 0.095, "cells": 125, "mean_from_the_stack_with_no_layer": -0.887}, "r2SCAN": {"vacuum_step_hafnia_less_silica_eV": 0.448, "slab_gap_eV": 3.566, "highest_filled_state_shares": {"O": 0.95, "Si": 0.0, "Hf": 0.05, "Rb": 0.0, "Tb": 0.0}, "lowest_empty_state_shares": {"O": 0.67, "Si": 0.29, "Hf": 0.0, "Rb": 0.03, "Tb": 0.01}, "threshold_shift_V": -2.041, "largest_force_left_eV_per_angstrom": 0.119, "dopants": {"Rb": {"effective_coordination_number": 5.92, "oxygen_bond_angstrom": 2.965, "share_of_its_oxygens_on_Si": 0.68, "share_of_its_oxygens_on_Hf": 0.32}, "Tb": {"effective_coordination_number": 4.36, "oxygen_bond_angstrom": 2.209, "share_of_its_oxygens_on_Si": 0.62, "share_of_its_oxygens_on_Hf": 0.23}}, "Si_O_Si_bridges": 43, "oxygens_on_one_Si": 10, "O_O_bonds": 0}, "structure_from_the_learned_potentials": {"cell_angstrom": [10.5, 10.5, 29.0], "elements": "O O O Si O O Si O O Si Si Si O O Si Si O Si O Si O Si Si Si O O Si O Si O O O Si Si O O Si O O Si O O Si O O O O O O O O O O Si O Si Si O O Si O O O O O O O O Si O O O O O O O Hf Hf Hf Hf Hf Hf O Hf O Hf O O O O Hf O Hf O O O Hf O O Hf O O O O O O Hf Hf O O O O Hf Hf O O O O O O O O O O Hf O O O O O Hf Hf Hf Hf O Hf O Hf O O O O O Hf Rb O Tb Rb O O Tb O O O O Rb Tb O Tb Rb", "tags": "1001000010000011101111011111001000101000010000101111001100011000011101012112222121111112122211222211221111112121212121112122212122112222121212211111111111111111", "positions_angstrom": [[1.56, 9.718, 12.266], [1.394, 6.51, 7.266], [8.62, 4.161, 5.008], [0.004, 10.277, 12.353], [8.257, 10.079, 8.548], [5.277, 7.773, 5.48], [3.845, 8.242, 6.048], [9.301, 0.424, 6.446], [5.097, 8.357, 9.928], [4.896, 7.31, 8.759], [1.675, 0.043, 8.634], [8.517, 4.153, 8.136], [9.757, 8.275, 7.18], [2.667, 0.768, 7.597], [8.24, 10.471, 10.203], [6.933, 2.641, 10.943], [9.683, 0.594, 16.164], [6.628, 7.547, 6.334], [4.292, 5.965, 9.49], [2.829, 10.457, 11.588], [4.027, 2.035, 9.681], [8.129, 1.187, 15.636], [4.367, 3.67, 6.051], [5.641, 9.027, 11.298], [9.576, 9.924, 10.998], [0.083, 4.636, 10.851], [9.654, 5.836, 10.253], [9.989, 9.444, 13.65], [2.022, 5.938, 5.883], [6.277, 7.185, 7.901], [6.786, 10.042, 10.732], [3.202, 4.806, 5.917], [3.911, 0.792, 6.586], [8.727, 9.536, 7.098], [6.464, 2.807, 9.377], [3.847, 7.892, 7.652], [9.425, 9.676, 15.152], [3.892, 2.138, 5.628], [4.679, 3.568, 7.64], [0.535, 7.675, 7.986], [0.061, 2.708, 6.177], [7.612, 3.861, 11.721], [7.195, 4.681, 5.679], [7.486, 8.92, 6.266], [1.434, 8.998, 8.23], [0.747, 5.16, 5.166], [0.057, 1.334, 12.636], [3.81, 9.864, 5.805], [10.482, 6.908, 9.314], [8.183, 1.564, 10.757], [6.287, 8.123, 12.408], [3.042, 1.516, 12.067], [7.202, 4.192, 7.216], [10.064, 4.243, 5.828], [9.151, 6.636, 11.559], [3.858, 5.603, 11.101], [5.148, 2.332, 8.569], [7.341, 6.294, 5.617], [0.371, 0.977, 8.433], [4.029, 2.5, 11.248], [2.346, 0.049, 10.055], [2.702, 7.331, 5.294], [9.688, 4.899, 7.279], [8.979, 2.593, 8.253], [5.714, 4.137, 5.201], [2.531, 6.376, 11.514], [3.425, 3.982, 11.161], [8.427, 5.102, 9.428], [9.943, 1.676, 7.301], [5.112, 5.664, 12.054], [5.21, 1.019, 7.582], [4.259, 9.757, 11.855], [10.043, 0.87, 23.992], [4.855, 9.964, 18.39], [8.675, 1.363, 19.18], [1.294, 3.263, 21.976], [3.047, 4.68, 22.457], [1.294, 2.018, 23.564], [8.3, 7.262, 23.567], [1.065, 7.218, 16.213], [6.546, 4.681, 22.456], [8.133, 3.237, 19.692], [3.306, 2.053, 19.647], [1.313, 8.269, 19.873], [8.473, 6.731, 18.258], [2.919, 0.468, 18.394], [0.93, 1.523, 18.751], [8.305, 8.512, 21.984], [7.196, 5.663, 14.575], [1.296, 5.791, 22.176], [10.047, 9.926, 22.47], [1.298, 8.512, 21.983], [1.497, 3.11, 19.858], [1.129, 6.902, 18.35], [10.05, 8.559, 23.946], [3.045, 8.56, 23.94], [8.295, 2.015, 23.562], [3.044, 3.313, 23.932], [6.329, 7.302, 19.786], [6.747, 0.359, 18.6], [10.044, 3.311, 23.937], [4.795, 0.542, 22.173], [10.18, 9.645, 20.216], [8.244, 9.474, 18.285], [10.053, 7.034, 20.226], [1.372, 9.507, 18.152], [10.013, 5.612, 18.609], [2.982, 5.703, 18.343], [4.797, 5.795, 22.169], [1.516, 7.252, 14.344], [6.543, 3.312, 23.928], [3.022, 4.521, 20.363], [3.044, 9.929, 22.466], [8.205, 7.988, 19.751], [3.05, 6.118, 23.985], [6.258, 2.141, 19.349], [8.298, 0.538, 22.177], [10.037, 4.142, 20.232], [2.952, 9.678, 20.356], [3.284, 7.246, 19.618], [3.045, 0.872, 23.988], [9.992, 8.55, 16.099], [1.293, 0.54, 22.179], [4.793, 3.268, 21.973], [6.545, 9.929, 22.465], [6.578, 9.811, 20.373], [6.547, 6.118, 23.984], [10.421, 5.659, 16.468], [8.301, 3.263, 21.975], [8.298, 5.791, 22.173], [10.037, 0.057, 18.418], [4.834, 3.488, 19.818], [4.794, 2.018, 23.558], [4.798, 7.264, 23.563], [10.046, 6.116, 23.989], [10.047, 4.678, 22.461], [8.375, 2.529, 14.793], [1.297, 7.263, 23.568], [4.53, 4.465, 18.14], [6.548, 8.56, 23.937], [2.986, 6.546, 16.58], [4.796, 8.517, 21.981], [6.543, 0.872, 23.986], [4.838, 8.536, 19.916], [1.165, 2.773, 15.861], [1.434, 4.328, 18.306], [8.686, 4.665, 15.593], [4.418, 7.659, 14.467], [6.592, 4.438, 20.36], [8.664, 4.04, 17.957], [9.614, 3.198, 12.38], [5.561, 2.292, 11.771], [7.9, 10.23, 14.873], [7.025, 1.298, 16.778], [10.168, 4.658, 13.788], [5.059, 3.092, 15.75], [7.12, 6.097, 12.542], [3.178, 1.253, 16.736], [0.716, 6.306, 12.692], [1.879, 4.001, 8.829]]}, "structure_after_r2SCAN": {"cell_angstrom": [10.5, 10.5, 29.0], "elements": "O O O Si O O Si O O Si Si Si O O Si Si O Si O Si O Si Si Si O O Si O Si O O O Si Si O O Si O O Si O O Si O O O O O O O O O O Si O Si Si O O Si O O O O O O O O Si O O O O O O O Hf Hf Hf Hf Hf Hf O Hf O Hf O O O O Hf O Hf O O O Hf O O Hf O O O O O O Hf Hf O O O O Hf Hf O O O O O O O O O O Hf O O O O O Hf Hf Hf Hf O Hf O Hf O O O O O Hf Rb O Tb Rb O O Tb O O O O Rb Tb O Tb Rb", "tags": "1001000010000011101111011111001000101000010000101111001100011000011101012112222121111112122211222211221111112121212121112122212122112222121212211111111111111111", "positions_angstrom": [[1.556, 9.732, 12.205], [1.394, 6.51, 7.266], [8.62, 4.161, 5.008], [0.009, 10.318, 12.276], [8.257, 10.079, 8.548], [5.277, 7.773, 5.48], [3.845, 8.242, 6.048], [9.301, 0.424, 6.446], [5.106, 8.368, 9.917], [4.896, 7.31, 8.759], [1.675, 0.043, 8.634], [8.517, 4.153, 8.136], [9.757, 8.275, 7.18], [2.667, 0.768, 7.597], [8.235, 10.506, 10.182], [6.95, 2.657, 10.933], [9.828, 0.759, 15.952], [6.628, 7.547, 6.334], [4.315, 5.964, 9.492], [2.838, 10.481, 11.575], [4.025, 2.057, 9.681], [8.28, 1.37, 15.469], [4.367, 3.67, 6.051], [5.654, 9.076, 11.265], [9.587, 9.947, 10.93], [0.036, 4.649, 10.843], [9.635, 5.85, 10.246], [9.988, 9.427, 13.528], [2.022, 5.938, 5.883], [6.277, 7.185, 7.901], [6.754, 10.117, 10.666], [3.202, 4.806, 5.917], [3.911, 0.792, 6.586], [8.727, 9.536, 7.098], [6.466, 2.814, 9.368], [3.847, 7.892, 7.652], [9.501, 9.798, 15.034], [3.892, 2.138, 5.628], [4.679, 3.568, 7.64], [0.535, 7.675, 7.986], [0.061, 2.708, 6.177], [7.598, 3.895, 11.706], [7.195, 4.681, 5.679], [7.486, 8.92, 6.266], [1.434, 8.998, 8.23], [0.747, 5.16, 5.166], [0.074, 1.367, 12.576], [3.81, 9.864, 5.805], [10.486, 6.905, 9.302], [8.194, 1.586, 10.743], [6.357, 8.217, 12.37], [3.056, 1.534, 12.066], [7.202, 4.192, 7.216], [10.064, 4.243, 5.828], [9.118, 6.703, 11.505], [3.848, 5.643, 11.105], [5.148, 2.332, 8.569], [7.341, 6.294, 5.617], [0.371, 0.977, 8.433], [4.054, 2.512, 11.25], [2.366, 0.079, 10.039], [2.702, 7.331, 5.294], [9.688, 4.899, 7.279], [8.979, 2.593, 8.253], [5.714, 4.137, 5.201], [2.474, 6.376, 11.408], [3.487, 4.004, 11.199], [8.405, 5.126, 9.405], [9.943, 1.676, 7.301], [5.057, 5.799, 12.098], [5.21, 1.019, 7.582], [4.266, 9.78, 11.828], [10.276, 0.97, 23.794], [5.079, 10.07, 18.179], [8.904, 1.456, 18.963], [1.527, 3.363, 21.779], [3.279, 4.78, 22.26], [1.527, 2.118, 23.366], [8.533, 7.362, 23.37], [1.262, 7.474, 16.184], [6.779, 4.782, 22.259], [8.362, 3.313, 19.545], [3.545, 2.158, 19.392], [1.556, 8.373, 19.705], [8.681, 6.814, 18.072], [3.134, 0.555, 18.163], [1.169, 1.575, 18.56], [8.538, 8.612, 21.787], [7.249, 5.806, 14.565], [1.528, 5.891, 21.979], [10.28, 10.027, 22.272], [1.53, 8.612, 21.786], [1.737, 3.188, 19.655], [1.376, 6.954, 18.268], [10.283, 8.659, 23.749], [3.278, 8.661, 23.742], [8.528, 2.116, 23.364], [3.276, 3.413, 23.735], [6.538, 7.408, 19.578], [6.96, 0.47, 18.416], [10.277, 3.412, 23.74], [5.028, 0.642, 21.976], [10.429, 9.759, 20.007], [8.445, 9.579, 18.092], [10.246, 7.147, 20.059], [1.591, 9.528, 17.882], [10.238, 5.722, 18.489], [3.214, 5.792, 18.181], [5.03, 5.895, 21.971], [1.643, 7.472, 14.298], [6.776, 3.412, 23.73], [3.25, 4.613, 20.16], [3.276, 10.029, 22.269], [8.404, 8.091, 19.556], [3.283, 6.218, 23.788], [6.498, 2.225, 19.223], [8.53, 0.639, 21.98], [10.278, 4.229, 20.059], [3.165, 9.792, 20.138], [3.526, 7.35, 19.451], [3.278, 0.972, 23.791], [10.087, 8.722, 16.023], [1.526, 0.64, 21.982], [5.026, 3.368, 21.776], [6.778, 10.03, 22.268], [6.801, 9.914, 20.173], [6.78, 6.218, 23.787], [10.628, 5.882, 16.353], [8.534, 3.363, 21.778], [8.531, 5.892, 21.976], [10.253, 0.138, 18.224], [5.073, 3.589, 19.623], [5.027, 2.118, 23.36], [5.031, 7.365, 23.366], [10.279, 6.217, 23.792], [10.28, 4.778, 22.264], [8.528, 2.717, 14.624], [1.53, 7.364, 23.371], [4.772, 4.569, 17.941], [6.781, 8.66, 23.74], [3.168, 6.695, 16.453], [5.029, 8.617, 21.784], [6.776, 0.972, 23.789], [5.058, 8.646, 19.72], [1.362, 2.934, 15.69], [1.662, 4.4, 18.106], [8.82, 4.895, 15.596], [4.661, 7.974, 14.584], [6.828, 4.541, 20.16], [8.896, 4.132, 17.813], [9.608, 3.277, 12.471], [5.584, 2.28, 11.76], [8.001, 10.41, 14.72], [7.198, 1.494, 16.622], [10.248, 4.849, 13.757], [5.219, 3.261, 15.517], [7.121, 6.162, 12.525], [3.366, 1.323, 16.493], [0.719, 6.53, 12.681], [1.868, 4.053, 8.91]]}, "notes_on_the_results": {"known_limit": "Where our DFT code holds a lanthanide's 4f shell in the core, it uses pslibrary's PAW files with an added f projector. That projector was set by agreement with VASP, so a repeat in VASP isn't wholly independent. "}, "run_times": ["melt and quench of 2 cells with the learned potential PET-MAD, 64 runs (160 atoms): 2,003 to 4,885 s each on 4 vCPUs (AMD EPYC, Intel Xeon).", "r²SCAN relaxation in our DFT code, 125 runs (160 atoms): 117 to 984 s each on 16 vCPUs (AMD EPYC, Intel Xeon).", "HSE06 single point in our DFT code, 4 runs (160 atoms): 508 to 634 s each on 16 vCPUs (AMD EPYC)."]}